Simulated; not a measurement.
{"formula": "VO2", "space_group": "Pbca", "property": "relaxed structure and formation energy", "method": {"name": "r²SCAN", "program": "dft", "known_error": "On oxides and halides in our tests, it missed measured formation enthalpies by 0.07 eV per atom and volumes by 1% on average. Its competing phases and elements may have used any of our builds. Put on one zero, their energies agreed within 0.13 meV per atom in nine of ten, but about one magnetic run in fifty ended in another state."}, "notes": ["A learned potential took the relaxation's first steps, and DFT finished it. No distortion of lower symmetry was looked for, except any that an order of spins or orbitals brings, so the crystal may be unstable against one.", "The hull is built from a list of measured and predicted phases of these elements, in the same method. Most of those were relaxed by a learned potential and then loosely by DFT, which in a few left the potential's cell as it was.", "In our tests the cohesive energies of 22 transition metals missed by 0.4 eV per atom on average, and a compound carries its elements' errors in proportion.", "A label such as O1 counts that element's sites, in the structure's order.", "The formation energy is relative to bcc V and O₂ molecules.", "A real form can lie above another if it is made at high pressure or temperature. DFT can also misrank two forms, as r²SCAN puts rutile above anatase, and hcp Co above bcc.", "Without a U, r²SCAN can turn an insulating oxide or halide with moments into a metal.", "r²SCAN can give a metal moments that are too large, or that the real one lacks, and can choose the wrong order."], "caution": "Some of these results are doubtful; see the notes after them.", "values": {"formation_energy_eV_per_atom": -2.622, "energy_above_hull_meV_per_atom": 16, "cohesive_energy_eV_per_atom": 6.07, "band_gap_eV": 0.0, "states_at_fermi_level_per_eV_per_atom": 0.07, "unenhanced_sommerfeld_coefficient_mJ_per_K2_per_mol_of_atoms": 0.16, "density_g_per_cm3": 4.51, "volume_Å3_per_atom": 10.18, "magnetic_order": "ferromagnetic", "kind_of_order_is_decided_in_this_method": true, "net_moment_μB_per_formula_unit": 1.0, "dimensions_of_bonding": 3, "is_polar": false, "nearest_neighbours_Å": {"V–O": 1.75}, "neighbours": {"V": "6 O at 1.75 to 2.06 Å [VO₆ octahedron, uneven bonds, angles 76 to 106°]", "O1": "3 V (1 at 1.87, 1 at 1.94 and 1 at 2.00 Å)", "O2": "3 V (1 at 1.75, 1 at 1.98 and 1 at 2.06 Å)"}, "shortest_distances_of_other_pairs_Å": {"V–V": 2.94}, "lowest_mixture_of_other_formulas": [{"formula": "V9O17", "space_group": "P-1", "share_of_atoms": 0.578, "formation_energy_eV_per_atom": -2.653}, {"formula": "V6O13", "space_group": "C2/m", "share_of_atoms": 0.422, "formation_energy_eV_per_atom": -2.591, "structure_is_from": "the Materials Project"}], "energy_above_that_mixture_meV_per_atom": 4}, "measured": ["Measured on VO2 (monoclinic M1, P21/c): band gap 0.7 eV (approximate, insulating phase below 68 C).", "Measured on VO2 (P21/c): band gap 0.7 eV (300 K).", "Measured on V2O4 (monoclinic, P21/c): cohesive energy 5.9241 eV per atom (0 K).", "Measured on VO2 (P21/c): cohesive energy 5.96 eV per atom (heats of formation).", "Measured on V2O4 (P21/c): density 4.65 g/cm³.", "Measured on VO2 (P21/c): density 4.65 g/cm³ (specific gravity).", "Measured on VO2 (alpha, monoclinic, P21/c): formation enthalpy -717.6 kJ/mol (298 K).", "Measured on VO2 (P21/c): formation enthalpy -715.5 kJ/mol (298 K).", "Measured on VO2 (phase not stated): optical gap 0.6 eV (semiconducting low-temperature phase, approximate, gradual absorption edge, optical absorption).", "Measured on VO2 (P21/c): volume 9.84 Å³/atom (diffraction).", "Measured on VO2 (P21/c): volume 9.79 Å³/atom (diffraction)."], "structure": {"cell": {"a": 5.088, "b": 9.044, "c": 5.31}, "sites": [["V", "8c", 0.1473, 0.1288, 0.0922], ["O", "8c", 0.0305, 0.7266, 0.1159], ["O", "8c", 0.1902, 0.5068, 0.3605]], "relaxed_in": "r²SCAN", "before_relaxation": {"source": "a calculated one from the Materials Project", "space_group": "Pbca", "cell": {"a": 5.1, "b": 9.058, "c": 5.318}, "sites": [["V", "8c", 0.1466, 0.1288, 0.0941], ["O", "8c", 0.0306, 0.7266, 0.1144], ["O", "8c", 0.1884, 0.5071, 0.3582]]}}, "notes_on_the_results": {"notes": ["The states at the Fermi level are averaged over about 0.1 eV. Its bands overlap so little that this average may be what gives it most of them, so they and the Sommerfeld coefficient are only rough.", "Through its 6 O, V shares edges with 3 V, and corners with 6 V (V–O–V 122 to 161°).", "The crystal lies 16 meV per atom above another structure of this formula, a measured one (COD 1530870) in space group C2/m. That structure has a formation energy of −2.638 eV per atom and 11.3 Å³ per atom, and is listed with 12 atoms in its primitive cell. On its own mesh of k-points, that structure's gap is zero in r²SCAN (a full calculation may find another magnetic order, and a gap that differs by about 1 eV).", "The relaxed crystal is itself among the listed phases, one from the Materials Project, and the Materials Project or the COD lists a sample in its space group.", "It has no gap, as the valence and conduction bands overlap, by at least 0.05 eV."]}, "run_times": {"relaxation_and_ground_state": ["The learned potential PET-OMat, first guess at the structure, which DFT may not use (24 atoms): 10 s on 4 vCPUs (AMD EPYC).", "r²SCAN single point, 2 runs (24 atoms): 13 s (120 k-points, light settings) and 19 s (36 k-points, spin-polarised) on 4 vCPUs (AMD EPYC).", "r²SCAN single point, 15 runs (spin-polarised): from 10 s (24 atoms, 120 k-points, light settings) to 1.7 min (48 atoms, 200 k-points) on 16 vCPUs (AMD EPYC), summing to 5.6 min.", "r²SCAN relaxation, 3 runs (spin-polarised): from 19 s (24 atoms, 72 k-points, 7 steps) to 37 s (48 atoms, 54 k-points, 6 steps) on 16 vCPUs (AMD EPYC), summing to 83 s.", "r²SCAN single point with band energies, 4 runs (24 atoms, 400 k-points, spin-polarised): from 28 s (bands at 20 k-points) to 43 s (bands at 182 k-points) on 16 vCPUs (AMD EPYC), summing to 2.2 min.", "Together these used 2.5 vCPU-hours."]}}